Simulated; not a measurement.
{"formula": "BN", "space_group": "P-6m2", "property": "Seebeck coefficient against doping and temperature", "of": {"carriers": "electrons"}, "method": {"name": "Boltzmann equation at a constant relaxation time, on HSE06's bands with spin–orbit coupling, as our own script fitted them to its levels and r²SCAN's", "program": "The DFT code and BoltzTraP2 26.3.1", "known_error": "In our only tests with gaps over 1 eV in r²SCAN, on three oxides and TiCoSb, whose gaps reach 2.2 eV, it fell short of all 14 measured coefficients, typically by a third."}, "notes": ["BoltzTraP2 interpolated the bands from 436 k-points that symmetry leaves distinct, and misses further points near the edges by about 1 meV.", "Each mass is that of one parabolic band with as many electrons and the same conductivity or Seebeck coefficient.", "The values without an axis are for grains of all orientations side by side.", "While one sign of carrier conducts, the coefficient depends on how the relaxation time changes with energy, and not on its length. The second set of values has scattering in proportion to the density of states, which in doped crystals missed measurements by more, nearly always falling short, and sometimes had the wrong sign.", "Doping only moves the Fermi level in the static crystal's bands, which is crude at 10²¹ per cm³. Phonon drag and polarons are left out, and whether the crystal can be so doped or so heated isn't calculated.", "The remaining notes are on the crystal's structure and ground state.", "The gap in r²SCAN+rVV10 is typically 20 to 30% too narrow, by our tests."], "caution": "Some of these results are doubtful; see the notes after them.", "values": {"net_doping_per_cm3": [1e+18, 1e+19, 1e+20, 1e+21], "seebeck_coefficient_microvolt_per_K": {"300 K": [-657, -459, -263, -94], "600 K": [-743, -545, -348, -165], "900 K": [-797, -599, -401, -211]}, "seebeck_coefficient_with_scattering_by_density_of_states_microvolt_per_K": {"300 K": [-624, -426, -232, -62], "600 K": [-697, -499, -302, -115], "900 K": [-746, -548, -351, -163]}, "seebeck_coefficient_by_axis_microvolt_per_K": {"a": {"300 K": [-655, -457, -261, -92], "600 K": [-741, -543, -346, -163], "900 K": [-796, -598, -400, -211]}, "c": {"300 K": [-691, -493, -294, -113], "600 K": [-770, -571, -373, -180], "900 K": [-811, -613, -415, -218]}}, "conductivity_over_relaxation_time_1e18_per_ohm_m_s": {"300 K": [0.04, 0.4, 4.0, 40], "600 K": [0.039, 0.39, 3.9, 38], "900 K": [0.037, 0.37, 3.7, 37]}, "conductivity_over_relaxation_time_by_axis_1e18_per_ohm_m_s": {"a": {"300 K": [0.056, 0.56, 5.6, 55], "600 K": [0.054, 0.54, 5.4, 53], "900 K": [0.052, 0.52, 5.2, 50]}, "c": {"300 K": [0.0066, 0.067, 0.7, 9.1], "600 K": [0.0084, 0.084, 0.86, 9.4], "900 K": [0.0089, 0.089, 0.9, 9.2]}}, "fermi_level_above_the_conduction_band_bottom_eV": {"300 K": [-0.14, -0.08, -0.01, 0.09], "600 K": [-0.32, -0.2, -0.08, 0.07], "900 K": [-0.53, -0.35, -0.17, 0.03]}, "conductivity_mass_in_electron_masses": {"300 K": [0.71, 0.71, 0.71, 0.71], "600 K": [0.72, 0.72, 0.72, 0.74], "900 K": [0.75, 0.75, 0.75, 0.77]}, "seebeck_mass_in_electron_masses": {"300 K": [3.6, 3.5, 3.5, 3.3], "600 K": [3.5, 3.5, 3.5, 3.5], "900 K": [3.5, 3.5, 3.5, 3.5]}, "highest_power_factor_over_relaxation_time_1e10_W_per_m_K2_s": {"300 K": 37, "600 K": 100, "900 K": 160}, "doping_at_that_power_factor_per_cm3": {"300 K": 5e+20, "600 K": 1e+21, "900 K": 1e+21}, "seebeck_coefficient_at_that_power_factor_microvolt_per_K": {"300 K": -142, "600 K": -165, "900 K": -211}, "gap_of_these_bands_eV": 5.67}, "structure": {"cell": {"a": 2.5, "c": 6.508}, "sites": [["B", "1a", 0, 0, 0], ["B", "1d", "1/3", "2/3", 0.5], ["N", "1b", 0, 0, 0.5], ["N", "1e", "2/3", "1/3", 0]], "relaxed_in": "r²SCAN+rVV10", "starting_structure": "a calculated one from the Alexandria database"}, "ground_state": {"method": "r²SCAN+rVV10", "program": "dft", "energy_above_hull_meV_per_atom": 0, "magnetic_order": "none"}, "notes_on_the_results": {"notes": ["The bands are r²SCAN's, corrected by a fit to HSE06's own levels at 68 k-points. Near the edges the fit misses a point that is left out of it by about 3 meV, on average.", "The bands have a gap of 5.67 eV, against a gap of 4.90 eV in r²SCAN with spin–orbit coupling.", "Within 0.3 eV of their bottom, the conduction bands have minima at M (3 valleys) and at K (2 valleys, 0.17 eV higher). Valleys with a barrier of under 15 meV between them count as one.", "The highest power factor is sought among the dopings of 10¹⁷ to 10²¹ per cm³ that give the coefficient the carriers' own sign, and leave the Fermi level within 0.5 eV of the gap. At 600 and 900 K it is still rising at one of those limits."]}, "run_times": {"this_property": ["r²SCAN single point, 2 runs (4 atoms): 4 s (324 k-points) and 5 s (1,350 k-points) on 4 vCPUs (AMD EPYC).", "r²SCAN single point with band energies, 2 runs (4 atoms, 324 k-points): 4 s (bands at 35 k-points) and 6 s (bands at 140 k-points) on 4 vCPUs (AMD EPYC).", "r²SCAN+SOC single point with band energies, 4 runs (4 atoms, 324 k-points): from 7 s (bands at 184 k-points) to 15 s (bands at 20 k-points) on 4 vCPUs (Intel Xeon), summing to 44 s.", "Gaussian-process model of a hybrid's correction to the bands, 3 runs: 2 to 3 s each on 4 vCPUs (Intel Xeon), summing to 7 s.", "HSE06+SOC single point with band energies, 2 runs (4 atoms, 192 k-points, light settings): 18 s (bands at 28 k-points) and 19 s (bands at 20 k-points) on 16 vCPUs.", "BoltzTraP2, band interpolation and Boltzmann transport (4 atoms, 8 bands, 436 irreducible k-points): 20 s on 4 vCPUs (Intel Xeon).", "BoltzTraP2, band interpolation and search for valleys (4 atoms, 8 bands, 436 irreducible k-points): 15 s on 4 vCPUs (Intel Xeon).", "Together these used 17 vCPU-minutes."]}}